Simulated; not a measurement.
{"formula": "CdTe", "space_group": "F-43m", "property": "doping limits", "method": {"name": "r²SCAN+rVV10 supercells of the charged native defects, at one k-point, corrected for their size, and set against HSE06's band edges, with the energies of some that come near setting a limit from a larger supercell of 128 atoms", "program": "VASP 6.6.1, with our DFT code for the band edges and the permittivity, and pydefect 0.10.1 for the correction", "known_error": "Where two crystals' limits differed by 0.75 eV or more, the one with the lower value had reached the higher measured carrier density in 26 of 26 p-type pairs, mostly against three oxides, and 36 of 47 n-type ones, and in wide gaps the limits can be too hopeful by 0.7 eV or more."}, "notes": ["A limit is the Fermi level at which the first of these native defects costs nothing, and says nothing of whether a dopant dissolves or is shallow.", "The remaining notes are on the crystal's structure and ground state.", "Without spin–orbit coupling, a narrow gap in r²SCAN+rVV10 of a compound of Sb, Te, Hg or Tl can be too wide as well as too narrow.", "With spin–orbit coupling a gap in r²SCAN+rVV10 is usually too narrow, so it needn't be nearer the real one than the gap without."], "values": {"host_band_gap_eV": 1.57, "p_type_limit_above_valence_band_eV": -0.25, "n_type_limit_below_conduction_band_eV": -0.28, "growth_for_these_limits": "the best for each doping"}, "structure": {"cell": {"a": 6.52}, "sites": [["Cd", "4a", 0, 0, 0], ["Te", "4c", 0.25, 0.25, 0.25]], "relaxed_in": "r²SCAN+rVV10", "starting_structure": "a measured one from the Crystallography Open Database"}, "ground_state": {"method": "r²SCAN+rVV10", "program": "our DFT code", "energy_above_hull_meV_per_atom": 0, "magnetic_order": "none"}, "notes_on_the_results": {"notes": ["The limits are from vacancies of Cd and Te; interstitial Cd and Te; the antisites Te on Cd and Cd on Te. Net charges are in brackets, with any spin. With its electrons paired, each is taken at its usual charges, or, if it has none, at growing charges of both signs, up to one that is too great for it, and beyond 4 only as far as its ions' full charges lead. Unpaired electrons are tried where one of those states has a level for them. A listed state needn't be the defect's stable one anywhere in the gap, and at a high charge may include carriers that the host traps beside it. The supercell has 54 atoms, and its images lie 13.8 Å apart. There, at one mean-value k-point, away from Γ, VASP relaxed 30 defect structures with PBEsol, and then, with r²SCAN+rVV10, each defect's best at each charge that it held. A relaxation stops, often at its first step in the second functional, once it is predicted to gain under 4 meV more in the first or 8 meV in the second, and that gain is counted. One that runs out of steps may have up to 50 meV left. The size correction (after Kumagai and Oba) uses a static permittivity of 10.5.", "Aligned by the mean electrostatic potential, HSE06's valence-band top lies 0.22 eV below r²SCAN+rVV10's, and its conduction-band bottom 0.19 eV above r²SCAN+rVV10's, whose gap is 1.17 eV with the supercell's settings. These values leave out spin–orbit coupling, which narrows the ground state's gap by 0.26 eV. The chemical potentials are bounded by the crystal's competing phases, calculated in our DFT code with r²SCAN+rVV10 at 0 K. Any lower form of its own formula is ignored.", "With r²SCAN+rVV10, VASP also relaxed the defects that come within 0.2 eV of setting a limit in a larger supercell, of 128 atoms whose images lie 18.4 Å apart, and corrected them likewise. That changed their energies by −0.04 eV for interstitial Cd (2+), +0.06 eV for Te on Cd (2+) and −0.03 eV for the Cd vacancy (2−). The results include those changes, while the structures and the other defects' energies are the first cell's. The first cell alone gave a p-type limit of −0.27 eV and an n-type limit of −0.30 eV. In our tests, doubling the cell once more moved such defects' pinning levels by 0.03 eV on average, either way, and by 0.16 at most.", "p-type limit: −0.25 eV, counted from the valence-band top into the gap, and so inside the band. Only with the Fermi level there would interstitial Cd (2+) cost nothing. By HSE06's edges that is too near the edge to tell whether p-type doping is hindered. This is in the growth that favours p-type doping most, with chemical potentials, counted from the elements at 0 K, of −1.03 eV for Cd and 0.00 eV for Te, in equilibrium with elemental Te.", "In that growth, with the Fermi level at the valence-band top, the formation energies, in the order in which the donors would pin it, are 0.50 eV for interstitial Cd (2+), 0.82 eV for Te on Cd (2+), 1.27 eV for the Te vacancy (2+), 3.21 eV for Cd on Te (4+), 0.84 eV for Te on Cd (+, spin 1/2), 3.02 eV for Cd on Te (3+, spin 1/2), 2.44 eV for Cd on Te (2+), 1.79 eV for interstitial Cd (+, spin 1/2) and 3.24 eV for Cd on Te (+, spin 1/2). Where a defect costs more at a greater charge, by these energies it never takes that charge with the Fermi level in the gap. Interstitial Cd (2+) has 4 Te at 2.86 Å and 6 Cd at 3.36 to 3.41 Å.", "n-type limit: −0.28 eV, counted from the conduction-band bottom into the gap, and so inside the band. Only with the Fermi level there would the Cd vacancy (2−) cost nothing. By HSE06's edges that is too near the edge to tell whether n-type doping is hindered. This is in the growth that favours n-type doping most, with chemical potentials, counted from the elements at 0 K, of 0.00 eV for Cd and −1.03 eV for Te, in equilibrium with elemental Cd.", "In that growth, with the Fermi level at the conduction-band bottom, the formation energies, in the order in which the acceptors would pin it, are 0.56 eV for the Cd vacancy (2−), 1.72 eV for the Te vacancy (2−), 2.59 eV for the Te vacancy (3−, spin 1/2), 4.11 eV for Cd on Te (4−), 3.22 eV for Cd on Te (3−, spin 1/2), 2.55 eV for Cd on Te (2−), 1.91 eV for the Te vacancy (−, spin 1/2), 2.10 eV for Cd on Te (−, spin 1/2), 4.61 eV for interstitial Te (2−) and 4.26 eV for interstitial Te (−, spin 1/2). Where a defect costs more at a greater charge, by these energies it never takes that charge with the Fermi level in the gap. Around the Cd vacancy (2−), its 4 nearest Te (at first 2.82 Å away) move about 0.3 Å inwards.", "Te on Cd (4+), Te on Cd (3+) and the Cd vacancy (−) are left out, since each doesn't hold that charge here, and takes electrons from the valence band or from distant atoms. Whether a defect holds a charge was tested only in PBEsol or r²SCAN, so a state that is left out might be held with the Fermi level between r²SCAN's band edge and HSE06's. The p-type limit lies beyond r²SCAN's own band edge, so such a state could pin the Fermi level sooner."]}, "run_times": {"this_property": ["Our DFT code, r²SCAN single point, 2 runs (2 atoms): 2 s (5×5×5 k-mesh) and 3 s (8×8×8 k-mesh) on 4 vCPUs (Intel Xeon 6975P-C).", "Our DFT code, r²SCAN single point with band energies, 3 runs (2 atoms): from 3 s (7×7×7 k-mesh, bands at 4 k-points) to 5 s (5×5×5 k-mesh, bands at 2 k-points) on 4 vCPUs, summing to 12 s.", "Our DFT code, HSE06 single point (2 atoms, 6×6×6 k-mesh): 4 s on 16 vCPUs (AMD EPYC).", "Our DFT code, r²SCAN DFPT Γ-point phonons, permittivity and Born charges with their ground state (2 atoms, 7×7×7 k-mesh, 10×10×10 k-mesh for the density and further k-points of its own for the field's response): 36 s on 4 vCPUs (AMD EPYC).", "pydefect, finite-size charge corrections, 52 runs: 2 s each on 4 vCPUs, summing to 1.7 min.", "Its runs, timed or not, include those on the perfect crystal, and any on an element, but not those behind its hull of competing phases."]}}